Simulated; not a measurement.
{"formula": "SnSb", "space_group": "Fm-3m", "property": "plasma frequency and Fermi velocity", "method": {"name": "r²SCAN+rVV10", "program": "The DFT code and BoltzTraP2 26.3.1", "known_error": "In our tests on 28 metals, its plasma frequencies missed the measured ones by 13% in the median and were mostly too high, most of all in the magnets Fe and FeSn, at 1.7 and 2.6 times the measured."}, "notes": ["BoltzTraP2 interpolated the bands from 752 irreducible k-points. The sums over the Fermi surface are at 300 K, without spin–orbit coupling. The plasma frequency is Drude's, unscreened. All electrons are taken to have one mean free path λ, which isn't calculated. Correlations that make electrons heavier are left out.", "The remaining notes are on the crystal's structure and ground state.", "A real form can lie above another if it is made at high pressure or temperature. DFT can also misrank two forms, as r²SCAN puts rutile above anatase, and hcp Co above bcc."], "values": {"plasma_frequency_eV": 8.76, "rms_fermi_velocity_1e5_m_per_s": 14.6, "resistivity_times_mean_free_path_1e-16_ohm_m2": 9.84}, "structure": {"cell": {"a": 6.104}, "sites": [["Sn", "4a", 0, 0, 0], ["Sb", "4b", 0.5, 0.5, 0.5]], "relaxed_in": "r²SCAN+rVV10", "starting_structure": "a calculated one from the Materials Project"}, "ground_state": {"method": "r²SCAN+rVV10", "program": "dft", "energy_above_hull_meV_per_atom": 6, "magnetic_order": "none"}, "notes_on_the_results": {"notes": ["The remaining notes are on the crystal's structure and ground state.", "The crystal lies 6 meV per atom above another structure of this formula, one built by analogy with a form of GeAs, in space group C2/m."]}, "run_times": {"this_property": ["r²SCAN+rVV10 single point with band energies, 7 runs (2 atoms, 9×9×9 k-mesh): from 4 s (bands at 56 k-points) to 10 s (bands at 320 k-points) on 4 vCPUs (AMD EPYC), summing to 44 s.", "BoltzTraP2, band interpolation and Boltzmann transport, 4 runs (2 atoms, 3 bands): from 6 s (120 irreducible k-points) to 13 s (752 irreducible k-points) on 4 vCPUs (Intel Xeon), summing to 34 s.", "Together these used 5.2 vCPU-minutes."]}}